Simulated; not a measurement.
{"material": "CaZrO₃/KSbO₃ on CaZrO₃(001)", "family": "junctions of perovskite oxides", "design": {"substrate": "CaZrO3", "face": "001", "first": "CaZrO3", "second": "KSbO3"}, "method": "PAW at 520 eV. Each layer is relaxed in r²SCAN as a strained bulk crystal. Its band edges are those of a dielectric-dependent hybrid, which is PBE0 with its share of exact exchange set once to the inverse of the layer's electronic permittivity in r²SCAN. r²SCAN adds the shifts from a finer k-mesh and from spin–orbit coupling. The potentials at the atoms of an r²SCAN superlattice line up the two layers, whose middles are held while the interfaces relax, and the barriers are the mean of its two interfaces'.", "check_against_measurements": {"summary": "The barrier for holes was compared with five measured junctions (Schafranek et al., 2011; Treske et al., 2015; Baniecki et al., 2017; Kim et al., 2019; Hoffmann et al., 2026), which are too few for a verdict. Two of the five are photoemission values that their authors think 0.3 and 0.4 eV too small, and two more junctions were left out since laboratories disagree. Its mean error was 0.58 eV in a value, more than the measured values' mean size of 0.34 eV, and 0.43 eV in a change between two junctions, which beats predicting no change (0.73 eV) only through one of the five. Two barriers calculated as 1.1 eV were measured as 0.16 and 0.30 eV, and one calculated as −0.54 eV as 0.15 eV. HSE06, which hadn't been chosen beforehand, did better on the same five, with 0.37 eV in a value and 0.16 eV in a change. The barrier for electrons did worse than predicting no change, with a mean error of 1.2 eV on six junctions, whose values were derived from valence offsets and gaps, or from tunnelling fits that their authors call underestimates (Kim et al., 2017 and 2019; Cho et al., 2021). Alloys and the gaps are unchecked.", "properties": {"barrier for holes": {"bar": "missed, with too few cases, an error in a change of 0.43 eV, against a bar of 0.35 and 0.73 for predicting no change, and an error in a value of 0.58 eV, against a bar of 0.17", "least_change_taken_as_resolved": "0.75 eV"}}, "failed": {"barrier for electrons": "an error in a change of 0.83 eV, against a bar of 0.13 and 0.27 for predicting no change"}}, "no_result": "A layer has next to no gap in r²SCAN, so it has no permittivity to set the hybrid by.", "run_times": ["r²SCAN relaxation of a strained layer in the DFT code, 4 runs (20 atoms): 23 to 71 s each on 16 vCPUs (AMD EPYC, Intel Xeon).", "r²SCAN bands and permittivity of a strained layer in the DFT code (20 atoms): 131 s on 16 vCPUs (Intel Xeon).", "r²SCAN, HSE06, dielectric-dependent hybrid and spin–orbit levels of a strained layer in the DFT code (20 atoms): 105 s on 16 vCPUs (AMD EPYC).", "r²SCAN bands and permittivity of a strained layer in the DFT code, with no result: 7 s on 16 vCPUs (AMD EPYC).", "r²SCAN relaxation of the superlattice (120 atoms): 386 s on 16 vCPUs (Intel Xeon)."]}